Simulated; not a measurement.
{"formula": "Na5Tb4Si4O16F", "space_group": "I-4", "property": "lattice thermal conductivity", "of": {"temperature_K": 300}, "method": {"name": "the phonons' Boltzmann equation with three-phonon, four-phonon and isotope scattering, and wave-like tunnelling between branches, on forces from r²SCAN", "program": "Our DFT code, and phono3py 4.13, with our own scripts for the force constants, the four-phonon rates and the isotopes' scattering", "known_error": "In our test of r²SCAN near 300 K on 44 crystals that are bonded in three dimensions, it lay typically 13% above single crystals' measured values and 50% above polycrystals', and one in ten was off by a factor of 2. Our first tests had four-phonon rates from the quartic constants alone. With this record's method, on r²SCAN's or r²SCAN+rVV10's forces from our DFT code, 68 crystals' conductivities near 300 K lay a median of 12% above their measured values, and missed them by a factor of 1.3 on average. Most of those have no molecular ion."}, "notes": ["The crystal is taken as perfectly ordered, and any mixing of its elements on one kind of site, as in a solid solution, would usually lower the conductivity, and greatly if their masses differ widely.", "The conductivity is a mean over directions, for the perfect lattice as it is at 0 K, whether or not that survives to this temperature.", "The force constants were fitted to the forces in 70 randomly displaced supercells, with Born charges found by perturbation theory in our DFT code with r²SCAN.", "The strongest bonds set the cubic forces' share, which says little of a loosely held atom.", "The carriers' medians are weighted by the heat that each mode carries, and that of the free path needn't be the product of the other two. These medians follow whichever modes still carry the heat, so more scattering can raise them.", "Branches are counted from the lowest at each wavevector.", "The phonons' mesh has 162 wavevectors, and a listed mode's share of the heat is that of all its equivalent wavevectors together. The modes nearest Γ also stand for the longer waves that the mesh misses, so their shares, and those of the lowest frequencies, depend on the mesh. The four-phonon rates are sampled at random, so the lifetime and share of a mode that is scattered mostly that way can be far off.", "Tunnelling between branches is in the conductivity, and is left out of the shares of the heat and of the medians.", "The 4f levels of Tb, which scatter phonons and hold heat in a real crystal, are left out.", "An element's sites are numbered in the order in which the structure lists them.", "Wavevectors q are in the reciprocal axes of the conventional cell.", "Our tests of these vibrations against measurement had no crystal with a partly filled 4f shell in the core.", "The remaining notes are on the crystal's structure and ground state.", "Tb is calculated as trivalent, with its 4f electrons held in the core, so their moment and levels are left out. Its PAW file is pslibrary's, regenerated with an added f projector that was set by agreement with VASP.", "Tb's filled 4f level can really lie above the anions' bands, and narrow the gap greatly.", "The gap in r²SCAN is usually too narrow, unless a real 4f level lies inside it."], "structure": {"cell": {"a": 11.59, "c": 5.411}, "sites": [["Na", "2a", 0, 0, 0], ["Na", "8g", 0.0891, 0.3945, 0.4889], ["Tb", "8g", 0.1157, 0.8177, 0.4761], ["Si", "8g", 0.1036, 0.2471, 0.9891], ["O", "8g", 0.0339, 0.208, 0.7416], ["O", "8g", 0.0486, 0.1853, 0.2313], ["O", "8g", 0.1092, 0.3869, 0.0191], ["O", "8g", 0.2032, 0.7644, 0.0657], ["F", "2b", 0, 0, 0.5]], "relaxed_in": "r²SCAN", "starting_structure": "a calculated one from the Materials Project"}, "values": {"conductivity_W_per_m_K": 1.7, "conductivity_by_axis_W_per_m_K": {"a": 1.5, "b": 1.5, "c": 2.0}, "isotopically_pure_conductivity_W_per_m_K": 1.7, "conductivity_in_100_nm_grains_W_per_m_K": 1.4, "conductivity_by_axis_within_one_100_nm_grain_W_per_m_K": {"a": 1.3, "b": 1.3, "c": 1.7}, "frequency_below_which_heat_is_carried_in_100_nm_grains_cm-1": {"50%": 54, "90%": 247}, "percent_of_heat_by_the_lowest_three_branches_in_100_nm_grains": 72, "lattice_thermal_diffusivity_mm2_per_s": 0.65, "isochoric_heat_capacity_MJ_per_m3_K": 2.54, "heat_carriers": {"median_free_path_nm": null, "median_speed_km_per_s": 2.8, "median_lifetime_ps": null, "percent_of_heat_capacity_that_carries_half_the_heat": null}, "frequency_below_which_heat_is_carried_cm-1": {"50%": 52, "90%": 219}, "percent_of_heat_by_frequency_cm-1": {"0 to 50": 48, "50 to 100": 33, "100 to 150": 4, "150 to 200": 3, "200 to 250": 4, "250 to 300": 3, "300 to 350": 2, "over 350": 3}, "percent_of_heat_by_branch": {"1": 23, "2": 34, "3": 20, "4": 1, "5": 1, "6": 1, "7 to 90": 19}, "modes_that_carry_the_most_heat": [{"branch": 3, "at": "q = (1/3, 0, 0)", "equivalent_wavevectors": 4, "frequency_cm-1": 55, "speed_km_per_s": 5.3, "lifetime_ps": null, "percent_of_heat": null}, {"branch": 2, "at": "q = (1/3, 0, 0)", "equivalent_wavevectors": 4, "frequency_cm-1": 31, "speed_km_per_s": 3.0, "lifetime_ps": null, "percent_of_heat": null}, {"branch": 2, "at": "q = (1/3, 0, 1/9)", "equivalent_wavevectors": 8, "frequency_cm-1": 39, "speed_km_per_s": 3.1, "lifetime_ps": null, "percent_of_heat": null}, {"branch": 3, "at": "q = (1/3, 0, 1/9)", "equivalent_wavevectors": 8, "frequency_cm-1": 67, "speed_km_per_s": 4.8, "lifetime_ps": null, "percent_of_heat": null}, {"branch": 1, "at": "q = (1/3, 0, 1/9)", "equivalent_wavevectors": 8, "frequency_cm-1": 36, "speed_km_per_s": 2.9, "lifetime_ps": null, "percent_of_heat": null}, {"branch": 3, "at": "q = (0, 0, 1/9)", "equivalent_wavevectors": 2, "frequency_cm-1": 43, "speed_km_per_s": 5.8, "lifetime_ps": null, "percent_of_heat": null}, {"branch": 1, "at": "q = (1/3, 0, 0)", "equivalent_wavevectors": 4, "frequency_cm-1": 29, "speed_km_per_s": 3.0, "lifetime_ps": null, "percent_of_heat": null}, {"branch": 2, "at": "q = (0, 0, 1/9)", "equivalent_wavevectors": 2, "frequency_cm-1": 22, "speed_km_per_s": 3.3, "lifetime_ps": null, "percent_of_heat": null}], "heat_capacity_weighted_anharmonic_linewidth_percent_of_frequency": 3.3, "cubic_forces_at_classical_thermal_displacements_percent_of_harmonic": 14, "four_phonon_percent_of_heat_carrying_phonons_scattering": 17, "tunnelling_percent_of_conductivity": 31}, "ground_state": {"method": "r²SCAN", "program": "our DFT code", "energy_above_hull_meV_per_atom": 0, "magnetic_order_without_4f_moments": "none"}, "notes_on_the_results": {"notes": ["The isotopes' scattering is by Tamura's formula, with each atom's density of modes from our own sum over 11,111 wavevectors, in place of phono3py's widths.", "The four-phonon rates are our own sum of the golden rule. Beside the quartic constants, their amplitude has the cubic ones in second order, which cancel much of the quartic term where stiff bonds swing.", "Resonances, which the three-phonon rates already count, are subtracted from the four-phonon ones, and a rate that then falls below zero is set to zero.", "The conductivity along a and b may not be converged, since the mesh of phonons has no more wavevectors along a and b than the coarser one that checks it.", "In a piezoelectric crystal single modes' lifetimes are sensitive to the dynamical quadrupoles, which are left out. So the listed modes have no lifetimes or shares of the heat, and only the speed is given for the carriers.", "The conductivity would be 18% higher without four-phonon scattering, and unchanged in the relaxation-time approximation.", "Our own correction for the longest sound waves, which phono3py's mesh samples poorly, gives 14% of the conductivity.", "The grains' walls are taken to scatter every phonon. The conductivity in grains includes 0.51 W/(m K) of tunnelling, which was calculated again with the walls' scattering added to the modes' widths. The values by axis within one grain include tunnelling.", "Tunnelling isn't calculated again for the mean values without four-phonon scattering and with one isotope of each element, but is held at 0.51 W/(m K).", "By the fitted force constants, the lowest optical mode at Γ is 83 cm⁻¹, with 59% of its kinetic energy on Na (41% on Na1 and 18% on Na2), 24% on Tb and 12% on O; and the lowest mode of the waves that double the cell, at q = (1/2, 1/2, 0), is 51 cm⁻¹, moving the atoms mostly along c, with 65% of its kinetic energy on Tb and 21% on O. A mode can be low because its atoms are heavy, so these shares needn't show which atom is held most loosely.", "A separate calculation of its harmonic spectrum, by frozen waves, found no imaginary mode at its own wavevectors."]}, "run_times": {"this_property": ["Drawing of randomly displaced supercells: 4 s on 4 vCPUs (AMD EPYC).", "Our DFT code, r²SCAN single point, 74 runs: from 11 s (150 atoms, 2 k-points) to 54 s (150 atoms, 2×2×2 k-mesh) on 16 vCPUs, summing to 27 min.", "Our DFT code, r²SCAN DFPT permittivity and Born charges with their ground state (30 atoms, 24 k-points): 2.0 min on 16 vCPUs (AMD EPYC).", "phono3py and our own script, phonon Boltzmann transport with three-phonon scattering and randomly sampled four-phonon processes, after a fit of force constants to given forces (30 atoms, 162 three-phonon q-points): 12 min on 16 vCPUs (AMD EPYC).", "Together these used 11 vCPU-hours."]}}